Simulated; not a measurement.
{"title": "CH₃* → CH₂* + H*, at two bonded surface atoms (Ga–CH₃ and N–H) on GaN(11-20)", "sort": "decomposition of an adsorbed fragment", "process": "epitaxy on GaN from the vapour, or its doping, pretreatment or contamination", "equation": "CH₃* → CH₂* + H*", "surface": "GaN(11-20): the unreconstructed a-plane. It is clean but for the reacting site. The site is two bonded surface atoms (Ga and N), of which the first bears CH₃ and the second H. In the equation, * marks a group on the surface.", "series": [{"series": "decomposition of an adsorbed fragment, as the reaction changes (crystal: GaN; face: (11-20); cover of the other sites: none; site: two bonded surface atoms; other atom's group: H)", "what_changes": "the reaction", "here": "CH₃* → CH₂* + H*, at two bonded surface atoms (Ga–CH₃ and N–H)"}, {"series": "decomposition of an adsorbed fragment, as the face changes (reaction: CH₃* → CH₂* + H*; crystal: GaN; cover of the other sites: none; other atom's group: H; at two bonded surface atoms (Ga–CH₃ and N–H))", "what_changes": "the face", "here": "(11-20)"}, {"series": "decomposition of an adsorbed fragment, as the crystal changes (reaction: CH₃* → CH₂* + H*; face: (11-20); cover of the other sites: none; site: two bonded surface atoms; other atom's group: H)", "what_changes": "the crystal", "here": "GaN, at two bonded surface atoms (Ga–CH₃ and N–H)"}], "method": {"slab": "The slab has 5 atomic layers, and was built at the bulk's r²SCAN+rVV10 lattice constants. Its lowest layer is held, as is the underside's ending of H. The top's reconstruction and cover were chosen, and weren't tested against others. For this record DFT relaxed all but the 32 held atoms of the slab's 101 (Ga₄₀CH₂₀N₄₀), in a periodic cell of 11.01 by 10.35 Å at 90° (1.14 nm²) that is 22.5 Å high.", "dft": "Plane-wave PAW DFT in our DFT code, with a cutoff of 510 eV (around which the plane waves fade out), a 2×2 mesh of k-points shifted from Γ by 0.5 and 0.5 of a step, Gaussian smearing of 0.02 eV and a dipole correction. Structures were converged on r²SCAN+rVV10's own forces, to 0.03 eV/Å unless a doubt says otherwise, by our optimiser, in which a learned potential only chooses the next point. Each energy is then a single point with a search for lower electronic states, magnetic ones included. The values in HSE06-D3(BJ), rev-vdW-DF2 and RPBE are such single points on r²SCAN+rVV10's structures, and not those methods' own minima or saddles. RPBE has no dispersion term, so can put a state that dispersion binds, as it does a large adsorbed molecule, far too high.", "search": "Paths were searched with the potential PET-MAD (PET-MAD-S 1.6, learned from r²SCAN without spin), with D3(BJ) added. From 17 choices of reacting atoms it relaxed 101 poses with the bonds half made, tried to climb from 19 of them to saddles, and drove the bonds from 10 other starts, and found 11 paths, repeats included. The choices were of these sorts: the group's H moves to a surface N atom that is bonded to its site, and its C atom bonds to a surface N atom that is bonded to its site; the group's H moves to a surface N atom that is bonded to its site, and its C atom bonds to a surface N atom that is three or more bonds from its site; the group's H moves to a surface N atom that is bonded to its site, and its C atom bonds to a surface Ga atom that is two bonds from its site; the group's H moves to a surface N atom that is three or more bonds from its site, and its C atom bonds to a surface N atom that is bonded to its site; the group's H moves to a surface N atom that is three or more bonds from its site, and its C atom bonds to a surface N atom that is three or more bonds from its site; the group's H moves to a surface N atom that is three or more bonds from its site, and its C atom bonds to a surface Ga atom that is two bonds from its site; the group's H moves to a surface Ga atom that is two bonds from its site, and its C atom bonds to a surface N atom that is bonded to its site; the group's H moves to a surface Ga atom that is two bonds from its site, and its C atom bonds to a surface N atom that is three or more bonds from its site. 3 of the lowest paths were then tried in DFT. The record gives one that runs downhill from the gas if there is one, and otherwise the lowest, preferring those without side reactions. Each saddle has a negative curvature in DFT, and was followed down on both sides. A lower path, or another reaction altogether, may exist.", "zero_point_terms": "They are harmonic, from the vibrations of 12 atoms at and around the reacting bonds, with all the others held. Each is for r²SCAN+rVV10's own states, and needn't suit a method whose value is between others.", "warnings": "The optimiser's points go through the program's interface for dynamics, which can warn of a trajectory's energy whenever the search jumps to an unrelated structure. A real change of electronic state at a given structure shows against its single point, and is then listed as a doubt."}, "known_errors": ["This sort of step missed our check against measurements. Against a barrier that we estimated from the measured lifetime of SiH₃ on Si(001) and an assumed prefactor, with zero-point terms added and the lowest of our mechanisms, r²SCAN+rVV10 was 0.34 eV too low (36% of its size). On the same structures the error was 0.34 eV (37%) in HSE06-D3(BJ), 0.53 eV (56%) in rev-vdW-DF2, 0.40 eV (43%) in RPBE.", "In 94 random steps of this kind, a second search with two to four times the tries found a path more than 0.1 eV lower, or one with no barrier, in 6, where barriers averaged 1.0 eV. Six slower ones hadn't ended, and neither search can find a mechanism that wasn't among its routes.", "On our structures, mostly of non-metals, VASP's single points repeated 133 of r²SCAN+rVV10's barriers to 0.008 eV on average (1% of their mean size), and 159 reaction energies to 0.012 eV (1%). A finer k-mesh moved such values by under 0.01 eV on average (under 1%), and by 0.17 eV at most.", "Energies are electronic ones, extrapolated to no smearing, with no zero-point, thermal or entropy terms and no spin–orbit coupling. They hold for this slab and coverage, and the slab's size wasn't varied for this case."], "doubts": ["Some of these results are doubtful; see the notes after them."], "reacting_bonds": {"site_and_mechanism": "the group's H moves to a surface N atom that is three or more bonds from its site, and its C atom bonds to a surface Ga atom that is two bonds from its site", "bonds_to_form": ["H101–N4", "C98–Ga5"], "bonds_to_break": ["C98–H101"]}, "outcome": "One saddle was found on the path.", "values": [{"quantity": "barrier", "definition": "The energy of the saddle less that of the surface before the step.", "eV": {"r²SCAN+rVV10": 2.26, "HSE06-D3(BJ)": 2.29, "rev-vdW-DF2": 2.08, "RPBE": 2.18}, "agreement": "The slab's 3 methods with dispersion span 0.21 eV, or 9% of r²SCAN+rVV10's value.", "zero_point_term_to_add_eV": {"r²SCAN+rVV10": -0.11}}, {"quantity": "reverse barrier", "definition": "The energy of the saddle less that of the path's end.", "eV": {"r²SCAN+rVV10": 0.68, "HSE06-D3(BJ)": 0.68, "rev-vdW-DF2": 0.59, "RPBE": 0.61}, "agreement": "The slab's 3 methods with dispersion span 0.09 eV, or 13% of r²SCAN+rVV10's value.", "zero_point_term_to_add_eV": {"r²SCAN+rVV10": -0.13}}, {"quantity": "reaction energy", "definition": "The energy of the path's end less that of the surface before the step. It's negative where the step releases energy. The product is the minimum in which this path ends, and may not be the lowest.", "eV": {"r²SCAN+rVV10": 1.58, "HSE06-D3(BJ)": 1.6, "rev-vdW-DF2": 1.5, "RPBE": 1.57}, "agreement": "The slab's 3 methods with dispersion agree on the sign, and span 0.10 eV, or 6% of r²SCAN+rVV10's value. RPBE, without dispersion, has the same sign as r²SCAN+rVV10.", "zero_point_term_to_add_eV": {"r²SCAN+rVV10": 0.02}}, {"quantity": "reaction energy to the lowest product found", "definition": "The same equation's energy, to the lowest product of a separate search over sites and conformers, which a learned potential proposed and DFT relaxed. No path to that product was calculated. This case's series take this value. Its route or site, before it relaxed: the group's H moves to a surface Ga atom that is two bonds from its site, and its C atom bonds to a surface N atom that is three or more bonds from its site. In it N4 is bonded to C98, Ga2, Ga22 and Ga5; Ga5 is bonded to H101, N7, N19 and N4; C98 is bonded to H100, H99, N4 and Ga10; H101 is bonded to Ga5.", "eV": {"r²SCAN+rVV10": 0.45, "HSE06-D3(BJ)": 0.47, "rev-vdW-DF2": 0.33, "RPBE": 0.56}, "agreement": "The slab's 3 methods with dispersion agree on the sign, and span 0.14 eV, or 31% of r²SCAN+rVV10's value. RPBE, without dispersion, has the same sign as r²SCAN+rVV10."}], "rate_constants": {"about": "log₁₀ of rates in s⁻¹ over one saddle at one site, by harmonic transition-state theory. Each takes its method's energies, and r²SCAN+rVV10's quantum vibrations of the atoms that the zero-point terms cover, with those under 50 cm⁻¹ raised to that. The spread is that of the methods with dispersion. It isn't the whole error, since tunnelling, other paths, anharmonic motion and the other atoms' entropy are left out. None is given where a barrier is too low for the theory, or from a molecule that the method binds by under 3kT. They haven't been checked against measurements, and aren't rates of growth or etching.", "tables": [{"of": "From the surface before the step over the saddle.", "rates": [{"celsius": 700, "log10_per_second": {"r²SCAN+rVV10": 1.5, "HSE06-D3(BJ)": 1.4, "rev-vdW-DF2": 2.4, "RPBE": 1.9}, "spread_in_decades": 1.0}, {"celsius": 900, "log10_per_second": {"r²SCAN+rVV10": 3.5, "HSE06-D3(BJ)": 3.3, "rev-vdW-DF2": 4.2, "RPBE": 3.8}, "spread_in_decades": 0.9}, {"celsius": 1100, "log10_per_second": {"r²SCAN+rVV10": 4.8, "HSE06-D3(BJ)": 4.7, "rev-vdW-DF2": 5.5, "RPBE": 5.1}, "spread_in_decades": 0.8}]}, {"of": "Backwards from the path's end over the saddle.", "rates": [{"celsius": 700, "log10_per_second": {"r²SCAN+rVV10": 10.6, "HSE06-D3(BJ)": 10.6, "rev-vdW-DF2": 11.1, "RPBE": 11.0}, "spread_in_decades": 0.5}, {"celsius": 900, "log10_per_second": {"r²SCAN+rVV10": 11.2, "HSE06-D3(BJ)": 11.1, "rev-vdW-DF2": 11.6, "RPBE": 11.5}, "spread_in_decades": 0.5}, {"celsius": 1100, "log10_per_second": {"r²SCAN+rVV10": 11.6, "HSE06-D3(BJ)": 11.5, "rev-vdW-DF2": 11.9, "RPBE": 11.8}, "spread_in_decades": 0.4}]}]}, "states": {"about": "All of these are r²SCAN+rVV10's, unless a key names another method. An atom's number is its place in the cell, and a bonded neighbour is any atom within about 1.3 times the sum of the covalent radii, which at a saddle can be a mere contact. Energies count from the surface before the step, with any arriving gas far away. An imaginary wavenumber is from DFT's curvature along a direction that the optimiser's model gave, so its size is a lower limit. Stiff vibrations are the harmonic ones above 1300 cm⁻¹, of the atoms around the reacting bonds alone. Atoms' moments are Hirshfeld's. A slab's gap and edges are those of the whole thin slab at its k-points, surface states and underside included, so they aren't the material's own. Those points omit Γ, so they can overstate even the slab's gap, and serve only to compare states. The dipole is the whole cell's, and is positive where its positive end is on top.", "in_order": [{"state": "the surface before the step", "is": "a minimum", "energy_eV": 0.0, "lengths_Å": {"H101–N4": 2.66, "C98–Ga5": 3.78, "C98–H101": 1.09}, "stiff_vibrations_per_cm": [1443, 1468, 3025, 3106, 3131, 3462], "bonded_neighbours_Å": {"N4": "Ga5 1.83, Ga2 1.83, Ga22 1.92", "Ga5": "N4 1.83, N7 1.89, N19 1.89", "C98": "H101 1.09, H99 1.09, H100 1.09, Ga10 1.95", "H101": "C98 1.09"}, "bader_charges_e": {"N4": -1.56, "Ga5": 1.58, "C98": -0.41, "H101": 0.01}, "gap_eV": {"r²SCAN+rVV10": 2.65, "HSE06-D3(BJ)": 3.51}, "band_edges_from_the_vacuum_eV": {"r²SCAN+rVV10": {"highest_filled": -5.63, "lowest_empty": -2.98}, "HSE06-D3(BJ)": {"highest_filled": -6.1, "lowest_empty": -2.6}}, "dipole_e_Å": 0.12}, {"state": "the path's start", "is": "a minimum", "energy_eV": 0.0, "lengths_Å": {"H101–N4": 2.65, "C98–Ga5": 3.77, "C98–H101": 1.09}}, {"state": "the saddle", "is": "a saddle", "energy_eV": 2.26, "lengths_Å": {"H101–N4": 1.08, "C98–Ga5": 3.01, "C98–H101": 1.85}, "angles_deg": {"C98–H101–N4": 148, "H101–C98–Ga5": 47}, "imaginary_wavenumber_per_cm": 298, "stiff_vibrations_per_cm": [1358, 2367, 3026, 3096, 3459], "bonded_neighbours_Å": {"N4": "H101 1.08, Ga2 1.88, Ga5 1.91, Ga22 1.97", "Ga5": "N7 1.88, N4 1.91, N19 1.94", "C98": "H100 1.09, H99 1.09, Ga10 1.92", "H101": "N4 1.08"}, "bader_charges_e": {"N4": -1.54, "Ga5": 1.5, "C98": -0.75, "H101": 0.45}, "moments_muB": {"cell": 0.0, "C98": -0.14}, "gap_eV": {"r²SCAN+rVV10": 0.84, "HSE06-D3(BJ)": 1.53}, "dipole_e_Å": -0.07}, {"state": "the path's end", "is": "a minimum", "energy_eV": 1.58, "lengths_Å": {"H101–N4": 1.02, "C98–Ga5": 2.08, "C98–H101": 2.33}, "stiff_vibrations_per_cm": [1413, 3019, 3084, 3437, 3484], "bonded_neighbours_Å": {"N4": "H101 1.02, Ga2 1.87, Ga22 1.93, Ga5 2.00", "Ga5": "N7 1.95, N4 2.00, N19 2.12, C98 2.08", "C98": "H99 1.09, H100 1.10, Ga10 2.06, Ga5 2.08", "H101": "N4 1.02"}, "bader_charges_e": {"N4": -1.48, "Ga5": 1.48, "C98": -0.71, "H101": 0.38}, "gap_eV": {"r²SCAN+rVV10": 2.57, "HSE06-D3(BJ)": 3.37}, "dipole_e_Å": 0.14}]}, "structures": {"about": "Positions in Å of the reacting groups and the atoms that hold them, with the vacuum along +z. The slab is periodic in its plane, so two bonded atoms may be printed a cell apart. The minima and saddles are r²SCAN+rVV10's.", "the path's start": "Ga2 6.24 0.11 13.42; N4 6.43 1.92 13.63; Ga5 4.78 2.67 13.43; N7 4.60 4.54 13.63; Ga10 6.53 5.26 13.84; N19 3.67 1.97 12.06; Ga22 7.36 2.63 12.10; C98 7.23 4.60 15.54; H99 8.20 5.05 15.74; H100 6.55 4.88 16.35; H101 7.34 3.52 15.54", "the saddle": "Ga2 6.26 0.01 13.44; N4 6.45 1.88 13.58; Ga5 4.74 2.74 13.58; N7 4.53 4.61 13.57; Ga10 6.52 5.21 13.89; N19 3.71 1.99 12.12; Ga22 7.39 2.64 12.03; C98 6.78 4.03 15.38; H99 7.81 3.82 15.69; H100 6.20 4.33 16.25; H101 6.75 2.42 14.47", "the path's end": "Ga2 6.26 -0.03 13.39; N4 6.54 1.82 13.52; Ga5 4.87 2.85 13.89; N7 4.43 4.69 13.43; Ga10 6.35 5.16 13.84; N19 3.79 2.01 12.26; Ga22 7.41 2.62 11.99; C98 5.96 3.84 15.36; H99 6.72 3.29 15.91; H100 5.38 4.42 16.09; H101 7.07 2.06 14.35"}, "notes_on_the_results": {"doubts": ["The single point of the saddle has a force of 0.17 eV/Å, where the run that made its structure had 0.01. That run had no spin, and the single point has moments."]}, "run_times": ["relaxations with the learned potential PET-MAD and D3(BJ) (101 atoms): 32 s on 8 vCPUs (Intel Xeon).", "search for the step's paths with the learned potential PET-MAD and D3(BJ) (101 atoms): 1,459 s on 16 vCPUs (AMD EPYC).", "r²SCAN+rVV10 relaxation in our DFT code, with the learned potential PET-MAD choosing the steps, 4 runs (101 atoms): 76 to 208 s each on 16 vCPUs (AMD EPYC, Intel Xeon).", "r²SCAN+rVV10 single point in our DFT code, with a search for lower electronic states, 7 runs (101 atoms): 76 to 288 s each on 16 vCPUs (AMD EPYC, Intel Xeon).", "r²SCAN+rVV10 search for saddles and their ends in our DFT code, with the learned potential PET-MAD choosing the steps (101 atoms): 1,030 s on 16 vCPUs (AMD EPYC).", "rev-vdW-DF2 single point in our DFT code, with a search for lower electronic states, 2 runs (101 atoms): 65 to 66 s each on 16 vCPUs (AMD EPYC).", "RPBE single point in our DFT code, with a search for lower electronic states, 2 runs (101 atoms): 60 to 99 s each on 16 vCPUs (AMD EPYC, Intel Xeon).", "HSE06-D3(BJ) single point in our DFT code, with a search for lower electronic states, 2 runs (101 atoms): 649 to 1,142 s each on 16 vCPUs (Intel Xeon).", "rev-vdW-DF2 single points on 2 structures in our DFT code, with a search for lower electronic states (101 atoms): 296 s on 16 vCPUs (Intel Xeon).", "RPBE single points on 2 structures in our DFT code, with a search for lower electronic states (101 atoms): 230 s on 16 vCPUs (Intel Xeon).", "HSE06-D3(BJ) single points on 2 structures in our DFT code, with a search for lower electronic states (101 atoms): 1,043 s on 16 vCPUs (AMD EPYC).", "r²SCAN+rVV10 force constants by finite differences in our DFT code, 3 runs (101 atoms): 997 to 1,599 s each on 16 vCPUs (AMD EPYC, Intel Xeon).", "search for the lowest product with the learned potential PET-MAD and D3(BJ) (101 atoms): 330 s on 16 vCPUs (AMD EPYC).", "ωB97M-V single point in our DFT code, with a search for lower electronic states (101 atoms): 2,653 s on 16 vCPUs (Intel Xeon)."]}